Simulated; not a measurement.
{"formula": "Ca2ZnSb2", "space_group": "Ibam", "property": "electric field gradients and quadrupole couplings", "method": {"name": "r²SCAN+rVV10", "program": "dft", "known_error": "In our tests on 74 crystals, 83 quadrupole couplings of various elements lay typically 10% from the measured ones, and within 25% four times in five, though small ones can be far off."}, "notes": ["The gradients are for atoms at rest. Vzz is the tensor's principal value of largest size. A coupling is the size of eQVzz/h, for the isotope's tabulated quadrupole moment Q (Stone, IAEA, INDC(NDS)-0833, 2021).", "Spin–orbit coupling is left out, which can move the gradients at and beside Sb. In our tests it moved some heavy elements' by next to nothing, and Bi's in Bi₂Se₃ by over half."], "caution": "Some of these results are doubtful; see the notes after them.", "structure": {"cell": {"a": 6.627, "b": 12.993, "c": 6.485}, "sites": [["Ca", "8j", 0.2046, 0.3644, 0], ["Zn", "4a", 0, 0, 0.25], ["Sb", "8j", 0.2257, 0.1208, 0]], "relaxed_in": "r²SCAN+rVV10", "starting_structure": "a guess, made by putting other elements into another crystal's structure, and relaxing or resizing it with learned potentials"}, "values": {"sites": {"Ca": {"Vzz_1e21_V_per_m2": -0.61, "asymmetry": 0.62, "isotope": "43Ca", "quadrupole_coupling_size_MHz": 0.597, "highest_NQR_line_MHz": 0.123}, "Zn": {"Vzz_1e21_V_per_m2": 1.48, "asymmetry": 0.03, "isotope": "67Zn", "quadrupole_coupling_size_MHz": 4.36, "highest_NQR_line_MHz": 1.31}, "Sb": {"Vzz_1e21_V_per_m2": -14.4, "asymmetry": 0.38, "Vzz_axis": "at 90° to its shortest bond (to Zn)", "isotope": "121Sb", "quadrupole_coupling_size_MHz": 189, "highest_NQR_line_MHz": 55.3}}}, "ground_state": {"method": "r²SCAN+rVV10", "program": "dft", "energy_above_hull_meV_per_atom": 13, "magnetic_order": "none"}, "notes_on_the_results": {"notes": ["By Löwdin's projections, Sb's p orbital along the axis of Vzz holds 1.53 electrons, and the two across it 1.42 each on average. These counts move charge from anions to cations, so they compare only between sites with like neighbours, and to about 0.03 electron. In our tests an imbalance of under 0.2 electron followed the gradient poorly.", "At Ca and Zn, a coarser mesh of k-points may change the gradient by up to a quarter, or by 0.04 × 10²¹ V/m² where it is small.", "The remaining notes are on the crystal's structure and ground state.", "The crystal lies 13 meV per atom above another structure of this formula, one built by analogy with a form of Ca₂CdSb₂, in space group Pnma.", "The ground state's bands, in r²SCAN+rVV10, touch or overlap only slightly, and that functional can close a real gap."]}, "run_times": {"this_property": ["r²SCAN+rVV10 single point with electric field gradients, 2 runs (10 atoms): 19 s (720 k-points) and 26 s (1,600 k-points) on 16 vCPUs (AMD EPYC).", "r²SCAN+rVV10 single point (10 atoms, 320 k-points): 15 s on 16 vCPUs (AMD EPYC).", "Together these used 16 vCPU-minutes."]}}